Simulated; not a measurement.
{"formula": "Ga4As3P", "space_group": "P-43m", "property": "point defect", "of": {"defect": "P vacancy"}, "method": {"name": "HSE06 supercell at one k-point, with the atoms held where r²SCAN left them after a search in PBEsol, and corrected for its size", "program": "VASP 6.6.1, with our DFT code for the band gap and the permittivities, and pydefect 0.10.1 for the correction", "known_error": "Seven anion vacancies' levels were 0.5 eV from measured ones on average."}, "notes": ["The remaining notes are on the crystal's structure and ground state.", "The gap in r²SCAN is typically 20 to 30% too narrow, by our tests."], "caution": "Some of these results are doubtful; see the notes after them.", "structure": {"cell": {"a": 5.611}, "sites": [["Ga", "4e", 0.2457, 0.2457, 0.2457], ["As", "3c", 0, 0.5, 0.5], ["P", "1a", 0, 0, 0]], "relaxed_in": "r²SCAN", "starting_structure": "an ordered model of a disordered alloy, made by putting other elements into a structure from the Materials Project or the Crystallography Open Database and relaxing it with the learned potential PET-OMat"}, "values": {"host_band_gap_eV": 1.67, "stable_charges": [3, 1, -1, -3], "further_charges_may_be_stable": true, "transition_levels": [{"charges": "+3/+1", "above_valence_band_eV": 0.19, "below_conduction_band_eV": 1.48}, {"charges": "+1/-1", "above_valence_band_eV": 0.84, "below_conduction_band_eV": 0.83}, {"charges": "-1/-3", "above_valence_band_eV": 1.6, "below_conduction_band_eV": 0.07}]}, "ground_state": {"method": "r²SCAN", "program": "our DFT code", "energy_above_hull_meV_per_atom": 5, "magnetic_order": "none"}, "notes_on_the_results": {"notes": ["Charges from +3 to −3 were calculated, in a supercell of 48 atoms whose images lie 9.7 Å apart. There, at one mean-value k-point, away from Γ, VASP relaxed 19 defect structures with PBEsol, and then, with r²SCAN, the best at each charge that the defect held. A relaxation stops, often at its first step in the second functional, once it is predicted to gain under 4 meV more in the first or 8 meV in the second, and that gain is counted. One that runs out of steps may have up to 50 meV left. The size correction (after Kumagai and Oba) uses a static permittivity of 12.9.", "VASP then ran HSE06 on seven of the defect's structures and on the perfect cell, with the atoms held. Those are the states that were stable in r²SCAN or might become so, and the hybrid hasn't tested any other charge. The valence-band top is the perfect cell's highest level, moved by r²SCAN's step from its k-point to the true top, and the gap of 1.7 eV is HSE06's by our DFT code.", "As the Fermi level rises through the gap, the defect's charge goes from +3 to +1, then −1, then −3. (+3/+1) lies 0.19 eV above the valence-band top and 1.48 eV below the conduction-band bottom. It takes more than one electron at once (negative U), and there the charge +2 lies 0.20 eV higher. (+1/−1) lies 0.84 eV above the valence-band top and 0.83 eV below the conduction-band bottom. It takes more than one electron at once (negative U), and there the charge 0 lies 0.17 eV higher. (−1/−3) lies 1.60 eV above the valence-band top and 0.07 eV below the conduction-band bottom. It takes more than one electron at once, but there the charge −2 lies 0.08 eV higher, so near that a negative U isn't shown.", "Counting from the valence-band top, the study from r²SCAN's energies, in the same gap, has (+3/+1) at 0.08 eV; (+1/−1) at 0.73 eV; (−1/−3) at 1.45 eV.", "At a charge of +3, its 4 nearest Ga (at first 2.39 Å away) move about 0.6 Å outwards. At a charge of +1, its 4 nearest Ga (at first 2.39 Å away) move by up to 0.6 Å outwards and 0.4 Å inwards. At a charge of −1, its 4 nearest Ga (at first 2.39 Å away) move about 0.35 Å inwards. At a charge of −3, its 4 nearest Ga (at first 2.39 Å away) move about 0.55 Å inwards.", "That near the valence-band top, and at so high a charge, (+3/+1) may not lie in the gap at all, given the error of the correction for the cell's size. That near the conduction-band bottom, and at so high a charge, (−1/−3) may not lie in the gap at all, given the error of the correction for the cell's size."]}, "run_times": {"this_property": ["Our DFT code, r²SCAN single point (8 atoms, 54 k-points): 6 s on 4 vCPUs (AMD EPYC).", "Our DFT code, HSE06 single point with band energies (8 atoms, 5×5×5 k-mesh, bands at 2 k-points): 35 s on 16 vCPUs (AMD EPYC).", "Our DFT code, r²SCAN single point with band energies (8 atoms, 5×5×5 k-mesh, bands at 4 k-points): 7 s on 4 vCPUs (AMD EPYC).", "Our DFT code, r²SCAN DFPT Γ-point phonons, permittivity and Born charges with their ground state (8 atoms, 128 k-points, 432-point k-mesh for the density and further k-points of its own for the field's response): 66 s on 16 vCPUs (AMD EPYC).", "pydefect, finite-size charge corrections, 28 runs: 2 to 3 s each on 4 vCPUs (AMD EPYC), summing to 61 s.", "Its runs, timed or not, include those on the perfect crystal, and the semilocal search for the defect's structures."]}}